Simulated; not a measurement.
{"formula": "Co4AlGe3", "space_group": "R3", "property": "magnetocrystalline anisotropy and orbital moments", "method": {"name": "r²SCAN with spin–orbit coupling, in the projected form, by second variation, summed by tetrahedra, without the spins' canting", "program": "dft", "known_error": "On 20 ferromagnetic metals in our tests, given their measured structures and orders, it had the measured easy direction for 16 and the anisotropy constant within a factor of two for 10, but another order can reverse its sign. r²SCAN has no unique form for spins that can tilt. On 60 random magnets with small cells, in the DFT code but with smearing, older PAW data and coarser k-meshes, the spin–orbit part in its multicollinear form, which we trust less, differed from the projected form's by a median of 21%, and had the other sign for 6."}, "notes": ["The anisotropy is for 0 K, and includes the dipolar energy. We haven't tested the orbital moments against measurements.", "An element's sites are numbered as they come in the structure.", "The remaining notes are on the crystal's structure and ground state.", "r²SCAN puts the magnetic metals Cr, Fe and Co too low in energy beside many of their compounds, so one that has been made can seem unstable, most of all where that element is among its competing phases.", "r²SCAN can give a metal moments that are too large, or that the real one lacks, and can choose the wrong order."], "structure": {"cell": {"a": 6.46, "c": 8.062}, "sites": [["Co", "3a", 0, 0, 0], ["Co", "9b", 0.0146, 0.2581, 0.477], ["Al", "3a", 0, 0, 0.7009], ["Ge", "9b", 0.0985, 0.7114, 0.9111]], "relaxed_in": "r²SCAN", "starting_structure": "a calculated one, made by putting other elements into a structure from the Materials Project or the Crystallography Open Database and relaxing it with the learned potential PET-OMat"}, "values": {"anisotropy_constant_MJ_per_m3": -0.093, "anisotropy_energy_meV_per_magnetic_atom": -0.014, "easy_plane_at_right_angles_to": "c", "direction_is_clear_of_the_k_point_error": true, "field_that_turns_it_out_of_the_plane_T": 0.65, "spin_magnetisation_T": 0.36, "orbital_moments_μB": {"spins along c": {"Co1": 0.008, "Co2": 0.024}, "spins along a": {"Co1": 0.026, "Co2": 0.02}}}, "ground_state": {"method": "r²SCAN", "program": "dft", "energy_above_hull_meV_per_atom": 54, "magnetic_order": "ferromagnetic"}, "notes_on_the_results": {"notes": ["Spin–orbit coupling is added to the collinear state by second variation. In r²SCAN the spin moments within atomic spheres are Co1 0.85, Co2 0.88, Al −0.04 μB.", "The spins lie in the plane at right angles to c. Along c they cost 0.0140 meV per magnetic atom more, so K = −0.093 MJ/m³, to within about 0.025 from the k-points and how they are summed.", "In meV per magnetic atom, the energy along a less that along c is made of −0.0152 from spin–orbit coupling in second variation with smearing, +0.0013 from removing the smearing and −0.0002 from the dipolar fields between the atoms (without a sample's shape). Half the change in each element's spin–orbit energy is Co −0.0075, Al +0.0001, Ge −0.0071. That splits what two elements cause together equally between them, and would add up to the first part if second order were exact.", "Orbital moments are means over a site's atoms, projected on orthogonalised (Löwdin) atomic orbitals, in second variation, and positive where parallel to the atom's spin.", "As a magnet it has no easy axis, and so no magnetic hardness.", "The dipolar part is summed over the spin density of the run without spin–orbit coupling. It leaves out each atom's field on itself, taking an atom to be all the points that lie nearest to it.", "In its projected form, r²SCAN sees the spin density only along the direction that is being tested, so a tilt of the spins away from that direction has no exchange field. Symmetry lets the spins cant when they lie along some of these directions. The projected form leaves out the energy of that canting, which can exceed the whole anisotropy, and reverse its sign.", "The finest k-mesh has 11,664 points. The directions' energies are summed on it by tetrahedra, which have no smearing but converge more slowly with the k-mesh. The density, the spin and orbital moments and the elements' shares have a Gaussian smearing of 0.1 eV. The PAW data and the cutoff, of 561 eV, are the defaults of the DFT code."]}, "run_times": {"this_property": ["r²SCAN single point (8 atoms, 432 k-points, spin-polarised): 45 s on 4 vCPUs (Intel Xeon).", "NumPy and SciPy, dipolar sum over the spin density: 5 s on 4 vCPUs (Intel Xeon).", "r²SCAN single point with force-theorem magnetic anisotropy, continued from the converged state, 2 runs (8 atoms, 432 k-points, spin-polarised): 7.5 min (3,456-point k-mesh for the non-self-consistent bands) and 20 min (11,664-point k-mesh for the non-self-consistent bands) on 4 vCPUs (Intel Xeon).", "Together these used 1.9 vCPU-hours."]}}